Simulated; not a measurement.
{"formula": "SrZnO2", "space_group": "Pna2_1", "property": "infrared spectrum", "method": {"name": "r²SCAN, from the harmonic vibrations at Γ and the Born charges", "program": "dft", "known_error": "In our tests of r²SCAN on 200 measured infrared and Raman lines of 41 crystals, half of the frequencies were within 1.6% and nine in ten within 7%, soft ones worst, but no intensity was compared with a measurement."}, "notes": ["By symmetry, the optical modes are 12A2, seen in Raman spectra alone; and 11A1 + 11B1 + 11B2, seen in both Raman and infrared spectra.", "Only a few kinds of bond are examined in naming a mode's motion, so it may also stretch others.", "The lines are at their harmonic, transverse frequencies. Stability away from Γ wasn't calculated. Intensities are areas, averaged over directions and for a mole of the formula as it's written. A relative one has the largest as 100, and is null where symmetry forbids the line. Brackets give the direction of the field that is absorbed. Only the main shares of the kinetic energy are given.", "The remaining notes are on the crystal's structure and ground state.", "The gap of an oxide of Zn, Cd, In or tetravalent Sn in r²SCAN is often half the real one."], "values": {"infrared_active_lines": 33, "strongest_line_cm-1": 343, "its_intensity_km_per_mol": 618, "total_intensity_km_per_mol": 2049, "highest_polar_longitudinal_frequency_cm-1": 587, "lines": [{"frequency_cm-1": 55, "symmetry": "A2", "relative_intensity": null, "raman_active": true, "kinetic_energy": "Sr 56%, Zn 28%, O 16%"}, {"frequency_cm-1": 60, "symmetry": "B1 (∥ a)", "relative_intensity": 0, "raman_active": true, "kinetic_energy": "Sr 54%, Zn 28%, O 18%"}, {"frequency_cm-1": 71, "symmetry": "A1 (∥ c)", "relative_intensity": 0, "raman_active": true, "kinetic_energy": "Sr 83%"}, {"frequency_cm-1": 95, "symmetry": "A2", "relative_intensity": null, "raman_active": true, "kinetic_energy": "Sr 92%"}, {"frequency_cm-1": 100, "symmetry": "A1 (∥ c)", "relative_intensity": 0, "raman_active": true, "kinetic_energy": "Sr 54%, Zn 28%, O 19%"}, {"frequency_cm-1": 113, "symmetry": "B1 (∥ a)", "relative_intensity": 0, "raman_active": true, "kinetic_energy": "Sr 62%, Zn 29%"}, {"frequency_cm-1": 115, "symmetry": "B2 (∥ b)", "relative_intensity": 0, "raman_active": true, "kinetic_energy": "Sr 50%, Zn 37%"}, {"frequency_cm-1": 126, "symmetry": "A2", "relative_intensity": null, "raman_active": true, "kinetic_energy": "Zn 67%, Sr 17%, O 16%"}, {"frequency_cm-1": 127, "symmetry": "A1 (∥ c)", "relative_intensity": 0, "raman_active": true, "kinetic_energy": "Zn 76%, Sr 15%"}, {"frequency_cm-1": 135, "symmetry": "B2 (∥ b)", "relative_intensity": 0, "raman_active": true, "kinetic_energy": "Sr 96%"}, {"frequency_cm-1": 151, "symmetry": "A1 (∥ c)", "relative_intensity": 5, "raman_active": true, "kinetic_energy": "Zn 47%, Sr 46%"}, {"frequency_cm-1": 155, "symmetry": "B1 (∥ a)", "relative_intensity": 0, "raman_active": true, "kinetic_energy": "Zn 53%, Sr 40%"}, {"frequency_cm-1": 160, "symmetry": "A2", "relative_intensity": null, "raman_active": true, "kinetic_energy": "Sr 55%, Zn 35%"}, {"frequency_cm-1": 163, "symmetry": "B2 (∥ b)", "relative_intensity": 1, "raman_active": true, "kinetic_energy": "Zn 56%, Sr 39%"}, {"frequency_cm-1": 178, "symmetry": "B1 (∥ a)", "relative_intensity": 0, "raman_active": true, "kinetic_energy": "Zn 59%, Sr 33%"}, {"frequency_cm-1": 187, "symmetry": "A2", "relative_intensity": null, "raman_active": true, "kinetic_energy": "Zn 57%, Sr 31%"}, {"frequency_cm-1": 209, "symmetry": "B2 (∥ b)", "relative_intensity": 6, "raman_active": true, "kinetic_energy": "Zn 72%, Sr 21%"}, {"frequency_cm-1": 211, "symmetry": "A1 (∥ c)", "relative_intensity": 2, "raman_active": true, "kinetic_energy": "Zn 71%, Sr 26%"}, {"frequency_cm-1": 212, "symmetry": "A2", "relative_intensity": null, "raman_active": true, "kinetic_energy": "Zn 75%, Sr 18%"}, {"frequency_cm-1": 220, "symmetry": "B2 (∥ b)", "relative_intensity": 2, "raman_active": true, "kinetic_energy": "Zn 64%, Sr 30%"}, {"frequency_cm-1": 226, "symmetry": "B1 (∥ a)", "relative_intensity": 0, "raman_active": true, "kinetic_energy": "Zn 51%, Sr 38%"}, {"frequency_cm-1": 261, "symmetry": "A2", "relative_intensity": null, "raman_active": true, "kinetic_energy": "O 82%"}, {"frequency_cm-1": 268, "symmetry": "A1 (∥ c)", "relative_intensity": 39, "raman_active": true, "kinetic_energy": "O 84%"}, {"frequency_cm-1": 278, "symmetry": "B2 (∥ b)", "relative_intensity": 6, "raman_active": true, "kinetic_energy": "O 92%"}, {"frequency_cm-1": 291, "symmetry": "B1 (∥ a)", "relative_intensity": 5, "raman_active": true, "kinetic_energy": "O 80%, Zn 16%"}, {"frequency_cm-1": 331, "symmetry": "A1 (∥ c)", "relative_intensity": 30, "raman_active": true, "kinetic_energy": "O 80%"}, {"frequency_cm-1": 334, "symmetry": "B1 (∥ a)", "relative_intensity": 2, "raman_active": true, "kinetic_energy": "O 85%"}, {"frequency_cm-1": 343, "symmetry": "A2", "relative_intensity": null, "raman_active": true, "kinetic_energy": "O 80%", "motion": "stretches Zn–O"}, {"frequency_cm-1": 343, "symmetry": "B1 (∥ a)", "relative_intensity": 100, "raman_active": true, "kinetic_energy": "O 83%", "motion": "stretches Zn–O"}, {"frequency_cm-1": 348, "symmetry": "A1 (∥ c)", "relative_intensity": 7, "raman_active": true, "kinetic_energy": "O 84%"}, {"frequency_cm-1": 353, "symmetry": "B2 (∥ b)", "relative_intensity": 16, "raman_active": true, "kinetic_energy": "O 85%"}, {"frequency_cm-1": 369, "symmetry": "A2", "relative_intensity": null, "raman_active": true, "kinetic_energy": "O 92%"}, {"frequency_cm-1": 371, "symmetry": "B2 (∥ b)", "relative_intensity": 59, "raman_active": true, "kinetic_energy": "O 82%, Zn 15%", "motion": "stretches Zn–O"}, {"frequency_cm-1": 402, "symmetry": "A1 (∥ c)", "relative_intensity": 10, "raman_active": true, "kinetic_energy": "O 95%", "motion": "stretches Zn–O"}, {"frequency_cm-1": 415, "symmetry": "A2", "relative_intensity": null, "raman_active": true, "kinetic_energy": "O 91%", "motion": "stretches Zn–O"}, {"frequency_cm-1": 418, "symmetry": "B2 (∥ b)", "relative_intensity": 7, "raman_active": true, "kinetic_energy": "O 95%"}, {"frequency_cm-1": 430, "symmetry": "A1 (∥ c)", "relative_intensity": 0, "raman_active": true, "kinetic_energy": "O 95%", "motion": "stretches Zn–O"}, {"frequency_cm-1": 440, "symmetry": "B1 (∥ a)", "relative_intensity": 2, "raman_active": true, "kinetic_energy": "O 92%", "motion": "stretches Zn–O"}, {"frequency_cm-1": 449, "symmetry": "B1 (∥ a)", "relative_intensity": 7, "raman_active": true, "kinetic_energy": "O 95%", "motion": "stretches Zn–O"}, {"frequency_cm-1": 461, "symmetry": "B2 (∥ b)", "relative_intensity": 8, "raman_active": true, "kinetic_energy": "O 97%", "motion": "stretches Zn–O"}, {"frequency_cm-1": 497, "symmetry": "A2", "relative_intensity": null, "raman_active": true, "kinetic_energy": "O 93%", "motion": "stretches Zn–O"}, {"frequency_cm-1": 509, "symmetry": "A1 (∥ c)", "relative_intensity": 12, "raman_active": true, "kinetic_energy": "O 92%", "motion": "stretches Zn–O"}, {"frequency_cm-1": 525, "symmetry": "A2", "relative_intensity": null, "raman_active": true, "kinetic_energy": "O 96%", "motion": "stretches Zn–O"}, {"frequency_cm-1": 573, "symmetry": "B2 (∥ b)", "relative_intensity": 3, "raman_active": true, "kinetic_energy": "O 99%", "motion": "stretches Zn–O"}, {"frequency_cm-1": 573, "symmetry": "B1 (∥ a)", "relative_intensity": 0, "raman_active": true, "kinetic_energy": "O 95%", "motion": "stretches Zn–O"}]}, "structure": {"cell": {"a": 6.274, "b": 7.218, "c": 5.542}, "sites": [["Sr", "4a", 0.1265, 0.1138, 0], ["Zn", "4a", 0.0728, 0.6309, 0.013], ["O", "4a", 0.0185, 0.5996, 0.3608], ["O", "4a", 0.1132, 0.1506, 0.4434]], "relaxed_in": "r²SCAN", "starting_structure": "a calculated one from the Alexandria database"}, "ground_state": {"method": "r²SCAN", "program": "dft", "energy_above_hull_meV_per_atom": 87, "magnetic_order": "none"}, "notes_on_the_results": {"notes": ["The Born charges, as means over directions and each element's atoms, are 2.36 for Sr, 1.93 for Zn and −2.14 for O.", "The remaining notes are on the crystal's structure and ground state.", "The crystal lies 87 meV per atom above another structure of this formula, a measured one (COD 1540012) in space group Pnma."]}, "run_times": {"this_property": ["r²SCAN DFPT Γ-point phonons, permittivity and Born charges with their ground state (16 atoms, 72 k-points, further k-points of its own for the field's response): 71 s on 16 vCPUs (AMD EPYC)."]}}